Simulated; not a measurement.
{"formula": "Rb2NpCl8", "space_group": "C2/m", "property": "Mössbauer parameters", "of": {"nucleus": "237Np"}, "method": {"name": "r²SCAN", "program": "dft", "known_error": "In our tests its isomer shifts missed 6 measured ones by 6 mm/s on average, of a range of 92."}, "notes": ["The parameters are for atoms at rest. They are calculated with harder PAW data than usual. Velocities are for the γ ray of 59.54 keV. They are calculated without the U, on the structure and in the magnetic order that r²SCAN+U gave. The coupling is eQVzz, for the ground level's tabulated quadrupole moment Q of +3886 mb (Stone, IAEA, INDC(NDS)-0833, 2021).", "The isomer shift is against NpAl₂, from the density at the nucleus by a straight line that is fitted to the measured shifts of 6 sites. So few sites, of which only one is in a metal, make the known error itself unsure. The one of Np(VI) was missed by 16 mm/s when it was left out of the fit. We haven't compared this nucleus's calculated couplings with measured ones.", "Spin–orbit coupling is left out, which can move the gradients at and beside Np. In our tests it moved some heavy elements' by next to nothing, and Bi's in Bi₂Se₃ by over half.", "The gradients are those of the magnetic state, whose order, uneven filling of the orbitals or slight distortion can give a site a gradient or an asymmetry that the structure's symmetry forbids.", "The remaining notes are on the crystal's structure and ground state.", "The ground state's moments on neptunium are the spins alone, without the orbital moments that spin–orbit coupling brings. The real moments on neptunium, and their order, may be quite different, or they may vanish.", "r²SCAN+U can choose the wrong magnetic order, or give one to a crystal that really has none."], "caution": "The crystal's structure or ground state is in some doubt; see the notes after the results.", "structure": {"cell": {"a": 14.252, "b": 9.295, "c": 8.625, "beta": 124.69}, "sites": [["Rb", "4i", 0.2182, 0, 0.6025], ["Np", "2a", 0, 0, 0], ["Cl", "4i", 0.0616, 0, 0.7674], ["Cl", "4i", 0.4145, 0, 0.4161], ["Cl", "8j", 0.1534, 0.1936, 0.2174]], "relaxed_in": "r²SCAN+U (U = 1 eV on Np)", "starting_structure": "a calculated one from the Alexandria database"}, "values": {"sites": {"Np": {"isomer_shift_mm_per_s": -5, "quadrupole_coupling_mm_per_s": null}}}, "ground_state": {"method": "r²SCAN+U", "program": "dft", "energy_above_hull_meV_per_atom": 30, "magnetic_order": "ferromagnetic", "kind_of_order_is_decided_in_this_method": false}, "notes_on_the_results": {"notes": ["At Np the calculation gives a quadrupole coupling eQVzz of −18.02 mm/s, from Vzz = −9.21 at 49° to its shortest bond (to Cl) and η = 0.37, with Vzz in 10²¹ V/m².", "No quadrupole coupling is given as a value, since the f shell may be partly filled, and this calculation can't be relied on for which of its orbitals are filled.", "No hyperfine field is given, since at Np it usually comes mostly from the 5f electrons' orbital moment, which needs spin–orbit coupling.", "The remaining notes are on the crystal's structure and ground state.", "The magnetic order is undecided, since the lowest states are too close to rank with confidence. The spins lie 8.5 Å or more apart and hardly couple, so they would be paramagnetic at all but the lowest temperatures.", "The gap depends on the order: in r²SCAN+U and on the same k-points, another state, with opposed spins and no net moment, has a gap that is 0.08 eV wider.", "The electrons with a U may settle in several states, and this is the lowest that a search found in this cell."]}, "run_times": {"this_property": ["r²SCAN single point (11 atoms, 24 k-points, spin-polarised): 53 s on 4 vCPUs (Intel Xeon).", "r²SCAN single point (11 atoms, 105 k-points, spin-polarised): 56 s on 16 vCPUs (Intel Xeon).", "r²SCAN single point with electric field gradients (11 atoms, 105 k-points, spin-polarised, 800 eV cutoff): 2.0 min on 16 vCPUs (Intel Xeon).", "Together these used 50 vCPU-minutes."]}}